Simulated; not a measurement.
{"formula": "LaIr2Al2", "space_group": "P4/nmm", "property": "Mössbauer parameters", "of": {"nucleus": "193Ir"}, "method": {"name": "r²SCAN", "program": "dft", "known_error": "These runs use's own PAW data, which differ from the ground state's."}, "notes": ["Spin–orbit coupling is left out, which can move the gradients at and beside Ir. In our tests it moved some heavy elements' by next to nothing, and Bi's in Bi₂Se₃ by over half."], "structure": {"origin_choice": 2, "cell": {"a": 4.296, "c": 10.234}, "sites": [["La", "2c", 0.25, 0.25, 0.2395], ["Ir", "2a", 0.75, 0.25, 0], ["Ir", "2c", 0.25, 0.25, 0.6321], ["Al", "2b", 0.75, 0.25, 0.5], ["Al", "2c", 0.25, 0.25, 0.8811]], "relaxed_in": "r²SCAN", "starting_structure": "a calculated one from the Open Quantum Materials Database"}, "values": {"sites": {"Ir1": {"isomer_shift_mm_per_s": 0.57, "quadrupole_splitting_mm_per_s": 5.3, "Vzz_1e21_V_per_m2": 34.4, "asymmetry": 0, "Vzz_axis": "along c"}, "Ir2": {"isomer_shift_mm_per_s": 1.66, "quadrupole_splitting_mm_per_s": -2.32, "Vzz_1e21_V_per_m2": -15.0, "asymmetry": 0, "Vzz_axis": "along c (towards a neighbouring Al)"}}, "mean_isomer_shift_mm_per_s": 1.12}, "ground_state": {"method": "r²SCAN", "program": "dft", "energy_above_hull_meV_per_atom": 0, "magnetic_order": "none"}, "notes_on_the_results": {"notes": ["The parameters are for atoms at rest. Velocities are for the γ ray of 73 keV. The splitting has the sign of eQVzz, for the ground level's tabulated quadrupole moment Q of +751 mb (Stone, IAEA, INDC(NDS)-0833, 2021). A site's number counts its element's sites in the structure's order.", "By Löwdin's projections in the DFT code, Ir1's d orbitals hold 8.16 electrons, and dxy + dx²−y² − (dxz + dyz)/2 − dz² is −0.17, with z along the axis of Vzz; Ir2's d orbitals hold 8.26 electrons, and dxy + dx²−y² − (dxz + dyz)/2 − dz² is +0.01, with z along the axis of Vzz. These counts move charge from anions to cations, so they compare only between sites with like neighbours, and to about 0.03 electron. A positive imbalance makes Vzz more positive, but uneven p orbitals, which aren't counted, often outweigh it.", "The isomer shift is against Ir metal, from the density at the nucleus by a straight line that is fitted to the measured shifts of 7 sites. So few sites make the known error itself unsure, and five of them are complex ions, which we calculated in salts of our own choice."]}, "run_times": {"this_property": ["r²SCAN single point with electric field gradients (10 atoms, 2,048 k-points): 87 s on 4 vCPUs (Intel Xeon).", "r²SCAN single point with electric field gradients on a coarser k-mesh as a check (10 atoms, 968 k-points): 54 s on 4 vCPUs (Intel Xeon).", "r²SCAN single point (10 atoms, 486 k-points): 21 s on 4 vCPUs (AMD EPYC).", "Together these used 11 vCPU-minutes."]}}